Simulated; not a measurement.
{"material": "AlN with O on 6.25% of the anion sites and compensating vacancies on 2.08% of the cation sites, as a (0001) film at -2% biaxial strain", "series": ["AlN with 3 O on anion sites and 1 cation vacancy, in a cell of 48 formula units, as a film: the strain changes"], "method": "Plane-wave PAW DFT in our DFT code, with static nuclei, in a neutral periodic cell of 48 formula units, Al47N45O3. Structures were searched with the learned potential PET-MAD, which also proposed the steps, and relaxed on r²SCAN+rVV10's forces at the k-point (¼, ¼, ¼). Values in r²SCAN, PBEsol and LDA are each relaxed again in that functional, on its own lattice, and HSE06's are single points on the r²SCAN+rVV10 structures. Energies, gaps and charges are taken on four k-points that include Γ, after a search for lower electronic states, which also tries spin in the main method, and in the others if the gap is narrow. A gap is between the last filled and the first empty level there, a defect's included. The smooth cutoff is centred at 570 eV, or 510 eV in HSE06. The film is a bulk cell with no surfaces, whose plane is held at this strain from the same composition's stress-free wurtzite phase (positive is tensile). Its height is free. Coordinations are Hoppe's effective ones, with their weighted bond lengths. The dopants' and vacancies' sites aren't searched again in the reversed state, so it can differ in energy. Uniform reversal is a climbing elastic band on which the columns of atoms along c are held in step. The atoms are otherwise free. A barrier is its top over the starting state. That top wasn't tested for a second unstable direction, so a lower way may lie beside it. The polarisation is half the charge that a reversal moves along c, by Berry phases. Those phases, and the images' and the reversed state's energies, are at (¼, ¼, ¼). The steepest slope is the field along c at which the band's own path would run downhill throughout. Nothing is relaxed in a field, so it only estimates the intrinsic coercive field. Real films switch by nuclei and moving walls, at lower fields. The free path holds no atoms, and its barrier depends on the cell's size. It was searched with PET-MAD, on which its way between the saddles rests. The other methods have only the saddle that is highest in the main one.", "known_errors": ["The checks against measurements give mean differences, for r²SCAN+rVV10 unless another method is named. Our marks were set beforehand. A value's is in brackets, and changes between compositions or stresses have to be within 50% of their size, with 80% going the right way.", "The polarisation, against the remanent one of AlScN, AlBN, AlYN, AlGdN, GaScN and ZnMgO films: 7% off on 15 values (mark 10%); the changes are 37% off; 6 of 6 go the right way. This met our marks.", "The steepest slope of a uniform reversal's energy against its polarisation, in stress-free cells, against alloy films' coercive fields: 4.0 times as large on 9 values (mark 50%). This missed our marks. In clamped AlScN it's 6 times. Films switch by nuclei and moving walls.", "That slope's relative changes, against those of coercive fields: the changes are 39% off; 12 of 14 go the right way. This met our marks.", "Barriers have no measured values. Other dopants weren't checked, nor the effects of vacancies.", "VASP's r²SCAN+rVV10 differs by 1% on 6 barriers (of 228 meV per formula unit on average).", "In undoped crystals, on 24 barriers (of 409 meV per formula unit on average), the differences from the RPA are 3% for r²SCAN+rVV10, 4% for r²SCAN, 8% for PBEsol, 4% for LDA and 2% for HSE06.", "The free path is searched twice, the second time harder, and the lower sound one is kept. ", "Our DFT code warns that the Berry phases' mesh is coarse, but 2×2×4 k-points changed 7 polarisations by 0.2% at most.", "Another quasi-random arrangement of the dopants changed 12 uniform barriers by 4% on average, and 19 meV per formula unit at most."], "starting_state": {"r²SCAN+rVV10": {"a_A": 3.042, "c_A": 5.016, "c_over_a": 1.649, "mean_u": 0.3768, "least_and_most_buckling_of_a_column_A": [0.5, 0.65], "volume_per_cation_site_A3": 20.1, "by_element": {"Al": {"coordination": 4.0, "bond_A": 1.864, "bader_charge_e": 2.51}, "N": {"coordination": 4.0, "bond_A": 1.867, "bader_charge_e": -2.5}, "O": {"coordination": 3.0, "bond_A": 1.807, "bader_charge_e": -1.75}}, "mean_stress_in_the_plane_GPa": -10.1}, "gap_eV": {"r²SCAN+rVV10": 4.14, "HSE06": 4.89}}, "uniform_reversal": {"by the layered hexagonal structure": {"motion": "Each buckled layer flattens, and buckles the other way.", "barrier_meV_per_formula_unit": {"r²SCAN+rVV10": 566.6, "r²SCAN": 568.3, "PBEsol": 523.3, "LDA": 537.8, "HSE06": 562.1}, "polarisation_uC_per_cm2": {"r²SCAN+rVV10": 140.5, "r²SCAN": 140.1, "PBEsol": 139.5, "LDA": 142.0}, "steepest_slope_as_a_field_there_and_back_MV_per_cm": {"r²SCAN+rVV10": [46.6, 46.6], "r²SCAN": [45.9, 46.0], "PBEsol": [43.1, 43.1], "LDA": [45.8, 45.8]}, "reversed_state's_energy_meV_per_formula_unit": {"r²SCAN+rVV10": 0.0, "r²SCAN": 0.0, "PBEsol": 0.0, "LDA": 0.0}, "r²SCAN+rVV10": {"anions'_mean_travel_against_the_cations_A": 1.238, "effective_charge_of_an_anion_over_that_travel_e": -2.85, "images": {"charge_switched_uC_per_cm2": [0.0, 8.0, 20.8, 39.0, 65.2, 100.8, 140.5, 180.3, 215.9, 242.3, 260.4, 273.2, 281.1], "energy_meV_per_formula_unit": [0.0, 27.8, 101.1, 206.2, 350.4, 502.7, 566.9, 502.6, 350.4, 204.6, 100.4, 27.4, 0.0], "largest_force_left_eV_per_A": 0.03}}, "top": {"r²SCAN+rVV10": {"a_A": 3.042, "c_A": 4.498, "c_over_a": 1.479, "mean_u": 0.5, "least_and_most_buckling_of_a_column_A": [0.0, 0.0], "volume_per_cation_site_A3": 18.02, "by_element": {"Al": {"coordination": 3.3, "bond_A": 1.772, "bader_charge_e": 2.53}, "N": {"coordination": 3.3, "bond_A": 1.775, "bader_charge_e": -2.53}, "O": {"coordination": 2.1, "bond_A": 1.724, "bader_charge_e": -1.74}}, "mean_stress_in_the_plane_GPa": -49.1}, "gap_eV": {"r²SCAN+rVV10": 4.38, "HSE06": 5.08}}}}, "lowest_free_path_found": {"search": "PET-MAD relaxed 10 paths, towards 1 reversed state. The one that was kept, by its r²SCAN+rVV10 top, began as the route by the layered hexagonal structure, taken by single columns. It has 23 high summits in PET-MAD, of which r²SCAN+rVV10 refined 1.", "barrier_meV_per_formula_unit": {"r²SCAN+rVV10": 91.6, "r²SCAN": 87.4, "PBEsol": 89.7, "LDA": 93.5, "HSE06": 88.1}, "r²SCAN+rVV10": {"barrier_eV_per_cell": 4.4, "barrier_over_the_lowest_uniform_one": 0.16, "columns_at_the_top": {"under a fifth of the way": 7, "on their way": 1, "over four fifths of the way": 16}}, "top": {"r²SCAN+rVV10": {"a_A": 3.042, "c_A": 5.108, "c_over_a": 1.679, "mean_u": 0.5451, "least_and_most_buckling_of_a_column_A": [-0.69, 0.7], "volume_per_cation_site_A3": 20.46, "by_element": {"Al": {"coordination": 3.9, "bond_A": 1.855, "bader_charge_e": 2.51}, "N": {"coordination": 3.9, "bond_A": 1.858, "bader_charge_e": -2.5}, "O": {"coordination": 3.0, "bond_A": 1.808, "bader_charge_e": -1.75}}, "mean_stress_in_the_plane_GPa": -11.6}, "gap_eV": {"r²SCAN+rVV10": 4.09, "HSE06": 4.85}}}, "changes": {"from": "AlN with O on 6.25% of the anion sites and compensating vacancies on 2.08% of the cation sites, as a (0001) film at 0% biaxial strain", "the barrier to uniform reversal by the layered hexagonal structure, in meV per formula unit": {"r²SCAN+rVV10": 162.4, "r²SCAN": 158.9, "PBEsol": 157.8, "LDA": 165.4, "HSE06": 160.1, "methods_agree_on_the_sign": "yes"}, "the barrier on the lowest free path found, in meV per formula unit": {"r²SCAN+rVV10": 7.5, "r²SCAN": 6.9, "PBEsol": 8.0, "LDA": 8.5, "HSE06": 7.1, "methods_agree_on_the_sign": "yes"}, "the polarisation that reverses by the layered hexagonal structure, in μC/cm²": {"r²SCAN+rVV10": 9.7, "r²SCAN": 9.6, "PBEsol": 10.0, "LDA": 10.3, "methods_agree_on_the_sign": "yes"}}, "r²SCAN+rVV10_structure_at_the_top_by_the_layered_hexagonal_structure": {"cell_A": [[9.125, 0.0, 0.0], [0.0, 10.537, 0.0], [0.0, 0.0, 8.997]], "fractional_positions": {"Al": "0.0000 0.0000 0.9615; 0.1675 0.2495 0.9660; 0.0000 0.1660 0.2188; 0.1669 0.4168 0.2188; 0.0000 0.0000 0.4762; 0.1675 0.2495 0.4717; 0.0000 0.1676 0.7188; 0.1678 0.4167 0.7188; 0.0000 0.5000 0.9687; 0.1674 0.7505 0.9613; 0.0000 0.6677 0.2188; 0.1656 0.9164 0.2189; 0.0000 0.5000 0.4690; 0.1673 0.7504 0.4764; 0.0000 0.6668 0.7188; 0.1719 0.9186 0.7188; 0.3367 0.9978 0.9747; 0.5000 0.2486 0.9624; 0.3331 0.1671 0.2189; 0.5000 0.4162 0.2188; 0.3367 0.9978 0.4630; 0.5000 0.2486 0.4752; 0.3346 0.1605 0.7188; 0.5000 0.4154 0.7188; 0.3341 0.5009 0.9651; 0.5000 0.7540 0.9748; 0.3328 0.6663 0.2188; 0.5000 0.9168 0.2188; 0.3341 0.5009 0.4726; 0.5000 0.7540 0.4629; 0.3386 0.6708 0.7188; 0.6633 0.9978 0.9744; 0.8325 0.2495 0.9660; 0.6669 0.1670 0.2188; 0.8331 0.4168 0.2188; 0.6632 0.9978 0.4633; 0.8324 0.2495 0.4717; 0.6654 0.1605 0.7188; 0.8322 0.4167 0.7188; 0.6659 0.5009 0.9651; 0.8327 0.7504 0.9613; 0.6672 0.6663 0.2188; 0.8344 0.9164 0.2188; 0.6659 0.5009 0.4725; 0.8327 0.7505 0.4764; 0.6614 0.6708 0.7189; 0.8282 0.9186 0.7189", "N": "0.0000 0.9990 0.2188; 0.1671 0.2501 0.2188; 0.0000 0.1670 0.4681; 0.1674 0.4168 0.4697; 0.0000 0.0001 0.7188; 0.1685 0.2489 0.7188; 0.0000 0.1670 0.9695; 0.1674 0.4168 0.9679; 0.0000 0.5004 0.2188; 0.1674 0.7504 0.2188; 0.0000 0.6673 0.4692; 0.1682 0.9176 0.4774; 0.0000 0.4996 0.7188; 0.1677 0.7506 0.7188; 0.0000 0.6673 0.9685; 0.1682 0.9176 0.9603; 0.3294 0.0016 0.2189; 0.5000 0.2490 0.2189; 0.3335 0.1642 0.4766; 0.5000 0.4156 0.4686; 0.5000 0.2481 0.7188; 0.3335 0.1642 0.9610; 0.5000 0.4156 0.9691; 0.3334 0.5004 0.2188; 0.5000 0.7464 0.2188; 0.3354 0.6681 0.4769; 0.5000 0.9169 0.4425; 0.3347 0.5018 0.7188; 0.3354 0.6681 0.9607; 0.5000 0.9169 0.9952; 0.6706 0.0016 0.2188; 0.8329 0.2501 0.2188; 0.6665 0.1642 0.4767; 0.8326 0.4168 0.4697; 0.8315 0.2490 0.7188; 0.6665 0.1642 0.9609; 0.8326 0.4168 0.9680; 0.6666 0.5005 0.2188; 0.8326 0.7504 0.2189; 0.6646 0.6681 0.4769; 0.8318 0.9176 0.4775; 0.6653 0.5018 0.7189; 0.8323 0.7506 0.7188; 0.6646 0.6681 0.9607; 0.8318 0.9176 0.9602", "O": "0.3369 0.9975 0.7188; 0.5000 0.7548 0.7189; 0.6632 0.9975 0.7189"}}, "run_times": ["one route's r²SCAN+rVV10 relaxations and elastic bands in our DFT code, with starts and steps from PET-MAD (95 atoms): 555 s on 8 vCPUs (AMD EPYC 9755).", "a search for paths with PET-MAD, and its r²SCAN+rVV10 saddles in our DFT code, 2 runs (95 atoms): 2,847 to 3,731 s each on 16 vCPUs (AMD EPYC 9755, Intel Xeon 6975P-C).", "r²SCAN+rVV10 single points in our DFT code, with a search for lower electronic states and Bader charges (95 atoms): 306 s on 8 vCPUs (AMD EPYC 9755).", "the phases, bands and saddle relaxed again in r²SCAN, in our DFT code, with steps from PET-MAD (95 atoms): 365 s on 8 vCPUs (AMD EPYC 9755).", "r²SCAN single points in our DFT code, with a search for lower electronic states (95 atoms): 63 s on 8 vCPUs (AMD EPYC 9755).", "the phases, bands and saddle relaxed again in PBEsol, in our DFT code, with steps from PET-MAD (95 atoms): 250 s on 8 vCPUs (AMD EPYC 9755).", "PBEsol single points in our DFT code, with a search for lower electronic states (95 atoms): 33 s on 8 vCPUs (AMD EPYC 9755).", "the phases, bands and saddle relaxed again in LDA, in our DFT code, with steps from PET-MAD (95 atoms): 280 s on 8 vCPUs (AMD EPYC 9755).", "LDA single points in our DFT code, with a search for lower electronic states (95 atoms): 37 s on 8 vCPUs (AMD EPYC 9755).", "HSE06 single points in our DFT code, with a search for lower electronic states (95 atoms): 21 s on one H100.", "r²SCAN+rVV10 single points in our DFT code, with a search for lower electronic states and Berry phases (95 atoms): 105 s on 8 vCPUs (AMD EPYC 9755).", "r²SCAN single points in our DFT code, with a search for lower electronic states and Berry phases (95 atoms): 136 s on 8 vCPUs (AMD EPYC 9755).", "PBEsol single points in our DFT code, with a search for lower electronic states and Berry phases (95 atoms): 93 s on 8 vCPUs (AMD EPYC 9755).", "LDA single points in our DFT code, with a search for lower electronic states and Berry phases (95 atoms): 76 s on 8 vCPUs (AMD EPYC 9755)."]}